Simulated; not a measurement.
{"material": "amorphous Nd₀.₅Zn₀.₅O₀.₉₁N₀.₂₃ on monolayer WSe₂", "family": "amorphous insulators on monolayer channels", "design": {"channel": "WSe2", "host": "Zn", "guest": "Nd", "share": 0.5, "nitrogen": 0.2}, "what": "one periodic stack of amorphous Nd₀.₅Zn₀.₅O₀.₉₁N₀.₂₃ and monolayer WSe₂, with two interfaces", "formula": "Nd31W12Zn31H8N15O59Se24", "method": "A stack is periodic, with one perfect trigonal prismatic sheet of 12 formula units between the two faces of a film of the insulator. The film was melted and quenched alone by the learned potential PET-MAD, with every mass set to 25 u, and four hydrogens on each face, which extra anions balance (two H₂O in an oxide). Restraints kept it within 21 Å, the anions apart, and each hydrogen on an anion near its face. That potential, with D3's dispersion, laid the sheet on the film and set the stack's height. Then r²SCAN+rVV10 relaxed its atoms for up to about eight steps at Γ, and r²SCAN at one other k-point lined up the sheet and the film's middle by the potentials at their atoms. The insulator's edges are medians over 5 cells of the glass alone, which PET-MAD quenched and r²SCAN relaxed. They are from PBE0 with 1/ε∞ of exact exchange, in one snapshot of PET-MAD's zero-point and 300 K vibrations. The sheet is cut from the 2H crystal, as r²SCAN+rVV10 relaxes that. Its edges are the free sheet's in HSE06, each moved as spin–orbit coupling moves r²SCAN's. The code is our DFT code, but for the crystal, the spin–orbit shifts and the glass's ε∞, which are VASP's.", "check_against_measurements": {"summary": "This method failed its check, against 20 barriers for holes by photoemission on MoS₂ and WS₂ of one or more layers. A change of insulator was 1.31 eV off (root mean square), where 0.5 was allowed and predicting no change gives 1.28. The values were 1.0 eV off, and the worst, one each of TiO₂ and ZnO, 2.5 eV. Three changes of channel on silica were 0.95 eV off, against 0.57. Six conduction edges by internal photoemission were from 0.4 eV too low to 1.4 eV too high. These figures are from before hydrogen was tethered to the anions in the melt. The channel's gap, which the barrier for electrons subtracts, is unchecked, as are the density, the permittivity and the bonds.", "properties": {}}, "known_limit": "Where our DFT code holds a lanthanide's 4f shell in the core, it uses pslibrary's PAW files with an added f projector. That projector was set by agreement with VASP, so a repeat in VASP isn't wholly independent.", "caveats": ["The barriers rest on the dipoles of the film's faces, which the potential and the assumed amount of hydrogen set, and the standard errors leave that out. The potential feels no long-range field, and nothing keeps a film unpolarised. So a stack's barriers are for the film's middle, between faces whose own can differ by 2 eV. An insulator that is grown on a sheet may meet it quite differently, and its screening of the sheet's gap isn't included.", "A stack has a gap if r²SCAN gives it over 0.3 eV at its one k-point. The others are averaged in, and the mean is unsound if they are the majority.", "The learned potential treated Nd as La. DFT has Nd with its 4f shell in the core, so the edges leave out any 4f levels.", "By our own rule, a cell is partly crystallised if its cations' strongest Bragg peak is over half a perfect crystal's. Glassy ones have 0.15 to 0.4 of it, and some lie between.", "The hybrid's gaps of these glasses can miss those of real films by about 2 eV either way. Silica's is 9.9 eV against a measured 8.9 (Afanas'ev and Stesmans, 2000).", "The quick quench leaves defects in some films, such as molecules of water, or silicon with under four anions."], "this_stack": {"electron_barrier_ev": 1.505, "hole_barrier_ev": -0.138, "r2scan_gap_at_one_k_point_ev": 0.924}, "mean_of_all_stacks": {"electron_barrier_ev": 1.519, "hole_barrier_ev": -0.146, "percent_with_a_gap": 81.25}, "partly_crystallised": false, "strongest_bragg_peak_of_the_cations": 0.128, "closest_pair_across_without_hydrogen": {"atoms": "Se–Zn", "angstrom": 3.14}, "hydrogens_on_no_anion": 0, "oxygens_with_two_or_more_hydrogens": 0, "quench_ps": 15.9, "structure_from_learned_potential": {"lattice_angstrom": [[11.424, 0.0, 0.0], [-5.712, 9.894, 0.0], [0.0, 0.0, 27.155]], "sites_fractional": [["W", 0.1878, 0.6606, 0.0596], ["Se", 0.8534, 0.326, 0.9988], ["Se", 0.8538, 0.3244, 0.1213], ["W", 0.3547, 0.9918, 0.0604], ["Se", 0.019, 0.657, 0.0], ["Se", 0.0201, 0.6581, 0.1217], ["W", 0.1868, 0.1596, 0.0602], ["Se", 0.8526, 0.8241, 0.9988], ["Se", 0.852, 0.8249, 0.1216], ["W", 0.355, 0.4919, 0.0594], ["Se", 0.0217, 0.1597, 0.9983], ["Se", 0.0195, 0.1593, 0.1212], ["W", 0.5195, 0.8245, 0.0593], ["Se", 0.1875, 0.4929, 0.9985], ["Se", 0.1877, 0.4933, 0.1192], ["W", 0.5199, 0.3246, 0.0605], ["Se", 0.1868, 0.9913, 0.9994], ["Se", 0.1864, 0.9917, 0.1203], ["W", 0.6862, 0.658, 0.0599], ["Se", 0.354, 0.3239, 0.9992], ["Se", 0.3532, 0.3258, 0.1216], ["W", 0.8551, 0.9921, 0.0593], ["Se", 0.521, 0.6588, 0.9982], ["Se", 0.5195, 0.6585, 0.1211], ["W", 0.6863, 0.1593, 0.0597], ["Se", 0.3542, 0.8263, 0.9986], ["Se", 0.3544, 0.825, 0.1214], ["W", 0.8522, 0.4911, 0.0606], ["Se", 0.5186, 0.1579, 0.9989], ["Se", 0.5206, 0.1583, 0.1218], ["W", 0.0181, 0.8238, 0.0603], ["Se", 0.6864, 0.4912, 0.9989], ["Se", 0.6857, 0.4918, 0.1218], ["W", 0.02, 0.3249, 0.0593], ["Se", 0.6874, 0.9926, 0.9985], ["Se", 0.6876, 0.9914, 0.1192], ["Zn", 0.1842, 0.802, 0.7524], ["Nd", 0.6806, 0.944, 0.6507], ["Zn", 0.6157, 0.1931, 0.6118], ["Zn", 0.5462, 0.6739, 0.3445], ["Nd", 0.5236, 0.3821, 0.8693], ["O", 0.2846, 0.9503, 0.3947], ["Nd", 0.918, 0.8956, 0.5279], ["Zn", 0.9211, 0.2968, 0.4295], ["O", 0.8249, 0.0242, 0.5775], ["O", 0.0417, 0.7767, 0.3195], ["N", 0.3032, 0.4478, 0.7168], ["Zn", 0.7623, 0.7706, 0.7132], ["O", 0.3511, 0.266, 0.4188], ["O", 0.574, 0.3247, 0.3567], ["O", 0.8324, 0.3967, 0.4041], ["O", 0.5891, 0.775, 0.7219], ["O", 0.4956, 0.0399, 0.3135], ["O", 0.9152, 0.0204, 0.8853], ["O", 0.0362, 0.1947, 0.7839], ["N", 0.8715, 0.3641, 0.7622], ["Zn", 0.4449, 0.4364, 0.4671], ["Nd", 0.6694, 0.1639, 0.3666], ["Nd", 0.007, 0.7224, 0.6288], ["Nd", 0.6242, 0.2261, 0.7313], ["O", 0.0896, 0.0264, 0.4639], ["Nd", 0.136, 0.4695, 0.7774], ["Zn", 0.3409, 0.2959, 0.7312], ["O", 0.3782, 0.5005, 0.3387], ["O", 0.9116, 0.715, 0.476], ["O", 0.09, 0.6616, 0.4019], ["Zn", 0.5819, 0.9269, 0.2946], ["O", 0.1162, 0.426, 0.8586], ["Zn", 0.1225, 0.3518, 0.4946], ["Nd", 0.8664, 0.7979, 0.2887], ["O", 0.3108, 0.1496, 0.8698], ["N", 0.7284, 0.7568, 0.3682], ["O", 0.338, 0.8154, 0.7163], ["N", 0.7016, 0.5798, 0.7035], ["O", 0.1785, 0.5926, 0.3156], ["N", 0.0915, 0.2543, 0.6144], ["O", 0.8018, 0.6793, 0.5753], ["Nd", 0.9921, 0.5594, 0.8794], ["N", 0.6165, 0.4381, 0.4805], ["O", 0.8273, 0.1072, 0.4108], ["Zn", 0.3674, 0.1385, 0.8006], ["O", 0.0671, 0.2513, 0.317], ["O", 0.2922, 0.1914, 0.322], ["N", 0.0159, 0.7915, 0.8901], ["O", 0.7813, 0.2823, 0.6527], ["N", 0.5344, 0.7297, 0.6172], ["Nd", 0.2448, 0.9076, 0.8742], ["Nd", 0.9926, 0.556, 0.4743], ["O", 0.2128, 0.6996, 0.8968], ["Zn", 0.5919, 0.0882, 0.8648], ["O", 0.5088, 0.2662, 0.2473], ["Nd", 0.3178, 0.6329, 0.6608], ["O", 0.7938, 0.5579, 0.8446], ["Nd", 0.043, 0.9938, 0.7455], ["Zn", 0.2619, 0.3752, 0.5769], ["Nd", 0.6049, 0.5651, 0.6261], ["O", 0.6164, 0.0299, 0.2292], ["Nd", 0.2983, 0.1355, 0.6117], ["O", 0.1159, 0.4051, 0.4146], ["Zn", 0.3674, 0.1324, 0.3749], ["O", 0.413, 0.3646, 0.6092], ["O", 0.5121, 0.9194, 0.5249], ["O", 0.0866, 0.6488, 0.7987], ["Nd", 0.9543, 0.5286, 0.3297], ["N", 0.9475, 0.3199, 0.5011], ["O", 0.7072, 0.8384, 0.4926], ["O", 0.2902, 0.942, 0.2353], ["O", 0.77, 0.996, 0.3032], ["Zn", 0.6701, 0.3776, 0.2848], ["Zn", 0.4772, 0.0837, 0.2414], ["Zn", 0.5723, 0.2586, 0.506], ["O", 0.8448, 0.8035, 0.7821], ["O", 0.0025, 0.5796, 0.5608], ["O", 0.4667, 0.615, 0.4454], ["N", 0.0122, 0.0022, 0.2393], ["O", 0.6989, 0.0614, 0.7355], ["O", 0.8005, 0.2971, 0.2968], ["N", 0.2795, 0.3501, 0.5069], ["Zn", 0.921, 0.4065, 0.6959], ["O", 0.3744, 0.1272, 0.526], ["Nd", 0.2731, 0.8404, 0.3124], ["N", 0.4745, 0.3271, 0.7792], ["Zn", 0.6666, 0.4079, 0.4176], ["Zn", 0.4293, 0.3705, 0.3507], ["O", 0.5075, 0.0818, 0.7996], ["O", 0.8758, 0.9442, 0.6797], ["O", 0.2589, 0.5512, 0.5795], ["N", 0.1401, 0.3903, 0.2293], ["Zn", 0.8699, 0.188, 0.7648], ["Zn", 0.1529, 0.9763, 0.2213], ["O", 0.5722, 0.6094, 0.8517], ["N", 0.4767, 0.1138, 0.6573], ["Nd", 0.4718, 0.7062, 0.5303], ["Zn", 0.9835, 0.0613, 0.6223], ["Zn", 0.1812, 0.317, 0.673], ["Nd", 0.9025, 0.1816, 0.2548], ["Nd", 0.9528, 0.3566, 0.5889], ["Zn", 0.8137, 0.9595, 0.3692], ["O", 0.6943, 0.2363, 0.5509], ["O", 0.2147, 0.1476, 0.6928], ["Nd", 0.5149, 0.8773, 0.7791], ["Nd", 0.1372, 0.2249, 0.8687], ["O", 0.0652, 0.539, 0.6618], ["Zn", 0.3645, 0.9282, 0.6599], ["O", 0.0367, 0.7887, 0.7112], ["O", 0.2428, 0.8076, 0.6117], ["Nd", 0.3659, 0.9518, 0.479], ["O", 0.3635, 0.6395, 0.8004], ["Nd", 0.0365, 0.8434, 0.4048], ["Zn", 0.2107, 0.4441, 0.2962], ["Zn", 0.2564, 0.1752, 0.4899], ["O", 0.7935, 0.5645, 0.2859], ["O", 0.0651, 0.951, 0.5965], ["N", 0.5429, 0.9057, 0.8715], ["Zn", 0.1175, 0.1109, 0.2929], ["Zn", 0.6629, 0.739, 0.4337], ["Nd", 0.3604, 0.6154, 0.8837], ["Nd", 0.2844, 0.6191, 0.3986], ["O", 0.4586, 0.7843, 0.3372], ["Nd", 0.5163, 0.5676, 0.7656], ["Nd", 0.8037, 0.7715, 0.8649], ["Nd", 0.1242, 0.2055, 0.3946], ["Nd", 0.7315, 0.0752, 0.5029], ["O", 0.002, 0.9931, 0.3562], ["Nd", 0.8684, 0.5972, 0.7642], ["O", 0.2093, 0.9606, 0.7907], ["O", 0.5767, 0.1292, 0.4497], ["Zn", 0.7489, 0.5845, 0.5157], ["Zn", 0.1998, 0.6768, 0.5589], ["O", 0.3375, 0.4022, 0.8898], ["O", 0.2515, 0.7019, 0.4892], ["O", 0.6697, 0.2665, 0.8884], ["H", 0.6065, 0.9845, 0.1982], ["H", 0.4331, 0.2476, 0.2691], ["H", 0.1545, 0.4723, 0.2099], ["H", 0.1921, 0.3546, 0.2099], ["H", 0.6916, 0.263, 0.9225], ["H", 0.0218, 0.8248, 0.9256], ["H", 0.5744, 0.8954, 0.9057], ["H", 0.844, 0.0381, 0.8941]]}, "structure_after_r2scan": {"lattice_angstrom": [[11.424, 0.0, 0.0], [-5.712, 9.894, 0.0], [0.0, 0.0, 27.155]], "sites_fractional": [["W", 0.2191, 0.659, 0.0598], ["Se", 0.8853, 0.3251, 0.9985], ["Se", 0.8867, 0.3246, 0.1217], ["W", 0.3853, 0.9902, 0.0605], ["Se", 0.0514, 0.6573, 0.9986], ["Se", 0.0524, 0.6583, 0.122], ["W", 0.2194, 0.1589, 0.0599], ["Se", 0.8846, 0.8253, 0.9985], ["Se", 0.885, 0.8248, 0.122], ["W", 0.3861, 0.4906, 0.0592], ["Se", 0.0532, 0.1584, 0.998], ["Se", 0.0528, 0.1588, 0.1216], ["W", 0.5521, 0.8253, 0.0602], ["Se", 0.2195, 0.4925, 0.9979], ["Se", 0.2205, 0.4922, 0.1202], ["W", 0.5517, 0.3243, 0.0606], ["Se", 0.2189, 0.9908, 0.9986], ["Se", 0.2179, 0.9914, 0.1215], ["W", 0.7193, 0.6584, 0.0599], ["Se", 0.3865, 0.3237, 0.9981], ["Se", 0.3853, 0.3251, 0.1219], ["W", 0.8864, 0.9919, 0.0601], ["Se", 0.5525, 0.6591, 0.998], ["Se", 0.5518, 0.6574, 0.1212], ["W", 0.719, 0.158, 0.0604], ["Se", 0.3856, 0.8249, 0.9983], ["Se", 0.3852, 0.8241, 0.1221], ["W", 0.8854, 0.4916, 0.0606], ["Se", 0.5511, 0.1566, 0.9995], ["Se", 0.552, 0.1576, 0.1222], ["W", 0.0505, 0.8237, 0.0601], ["Se", 0.7186, 0.4909, 0.9985], ["Se", 0.7187, 0.4919, 0.122], ["W", 0.0528, 0.3248, 0.0595], ["Se", 0.7192, 0.9919, 0.9986], ["Se", 0.72, 0.9917, 0.1218], ["Zn", 0.1846, 0.8078, 0.743], ["Nd", 0.6873, 0.9467, 0.6521], ["Zn", 0.6086, 0.1941, 0.6109], ["Zn", 0.5219, 0.6621, 0.3457], ["Nd", 0.5367, 0.4049, 0.8616], ["O", 0.2657, 0.9437, 0.3991], ["Nd", 0.9092, 0.8928, 0.5286], ["Zn", 0.92, 0.2955, 0.4308], ["O", 0.8208, 0.0197, 0.5751], ["O", 0.0234, 0.7666, 0.3253], ["N", 0.2966, 0.4589, 0.7152], ["Zn", 0.7664, 0.7753, 0.7136], ["O", 0.3445, 0.2578, 0.4203], ["O", 0.5639, 0.3215, 0.3566], ["O", 0.8251, 0.3943, 0.4051], ["O", 0.6034, 0.7931, 0.7265], ["O", 0.4688, 0.0401, 0.3249], ["O", 0.9331, 0.0237, 0.8843], ["O", 0.0375, 0.196, 0.7795], ["N", 0.8791, 0.3797, 0.7609], ["Zn", 0.4322, 0.4286, 0.4706], ["Nd", 0.6715, 0.1659, 0.3692], ["Nd", 0.0127, 0.7349, 0.624], ["Nd", 0.6254, 0.2351, 0.7275], ["O", 0.0751, 0.0223, 0.4651], ["Nd", 0.1391, 0.4835, 0.7739], ["Zn", 0.3375, 0.3053, 0.7285], ["O", 0.3601, 0.4909, 0.339], ["O", 0.9067, 0.7124, 0.476], ["O", 0.0861, 0.659, 0.4018], ["Zn", 0.5507, 0.9166, 0.3037], ["O", 0.1236, 0.4337, 0.8541], ["Zn", 0.1134, 0.3443, 0.4977], ["Nd", 0.8476, 0.7811, 0.2969], ["O", 0.2788, 0.1198, 0.8659], ["N", 0.7048, 0.756, 0.3666], ["O", 0.3427, 0.8188, 0.7116], ["N", 0.692, 0.5805, 0.7054], ["O", 0.1592, 0.5825, 0.3172], ["N", 0.0772, 0.268, 0.6138], ["O", 0.803, 0.6826, 0.5759], ["Nd", 0.9939, 0.5607, 0.8742], ["N", 0.6087, 0.4356, 0.4819], ["O", 0.8129, 0.1028, 0.4186], ["Zn", 0.3598, 0.1433, 0.7986], ["O", 0.0464, 0.2383, 0.32], ["O", 0.2653, 0.1799, 0.3278], ["N", 0.006, 0.7767, 0.8924], ["O", 0.7756, 0.2899, 0.6522], ["N", 0.5381, 0.7327, 0.6188], ["Nd", 0.226, 0.8872, 0.8602], ["Nd", 0.9866, 0.5554, 0.4744], ["O", 0.2116, 0.6947, 0.8994], ["Zn", 0.5755, 0.0992, 0.8598], ["O", 0.5047, 0.2596, 0.2446], ["Nd", 0.3155, 0.6383, 0.6566], ["O", 0.7915, 0.562, 0.8403], ["Nd", 0.0451, 0.002, 0.7399], ["Zn", 0.2564, 0.3818, 0.5785], ["Nd", 0.6069, 0.5712, 0.6264], ["O", 0.5721, 0.997, 0.2361], ["Nd", 0.3002, 0.147, 0.6103], ["O", 0.1116, 0.3888, 0.4142], ["Zn", 0.3709, 0.123, 0.3702], ["O", 0.4112, 0.3751, 0.6107], ["O", 0.5103, 0.923, 0.525], ["O", 0.0967, 0.6712, 0.8], ["Nd", 0.9413, 0.5266, 0.3338], ["N", 0.9434, 0.3265, 0.5019], ["O", 0.7023, 0.8376, 0.4924], ["O", 0.2646, 0.9216, 0.2445], ["O", 0.7368, 0.0261, 0.3191], ["Zn", 0.6578, 0.372, 0.2878], ["Zn", 0.4469, 0.0704, 0.2534], ["Zn", 0.5685, 0.2558, 0.5059], ["O", 0.8617, 0.8137, 0.7803], ["O", 0.9995, 0.5846, 0.559], ["O", 0.4536, 0.6091, 0.4492], ["N", 0.9838, 0.9816, 0.2425], ["O", 0.6983, 0.0744, 0.7314], ["O", 0.7933, 0.3021, 0.2977], ["N", 0.2668, 0.3362, 0.5099], ["Zn", 0.9245, 0.4135, 0.6935], ["O", 0.3708, 0.1218, 0.527], ["Nd", 0.2498, 0.8222, 0.3227], ["N", 0.4624, 0.3357, 0.7804], ["Zn", 0.6529, 0.4007, 0.4185], ["Zn", 0.4113, 0.3605, 0.3542], ["O", 0.5048, 0.0934, 0.7933], ["O", 0.8794, 0.9484, 0.6777], ["O", 0.2685, 0.5642, 0.5757], ["N", 0.1107, 0.3791, 0.2315], ["Zn", 0.8736, 0.1998, 0.7601], ["Zn", 0.1257, 0.9519, 0.2321], ["O", 0.5767, 0.6241, 0.8476], ["N", 0.4705, 0.1247, 0.6575], ["Nd", 0.4752, 0.7162, 0.5317], ["Zn", 0.9863, 0.0737, 0.6184], ["Zn", 0.1682, 0.3234, 0.6728], ["Nd", 0.8832, 0.1801, 0.2635], ["Nd", 0.94, 0.3642, 0.5877], ["Zn", 0.7981, 0.958, 0.3745], ["O", 0.6935, 0.236, 0.5511], ["O", 0.2102, 0.1609, 0.6884], ["Nd", 0.5109, 0.8891, 0.7749], ["Nd", 0.1461, 0.2256, 0.8601], ["O", 0.0645, 0.5484, 0.6579], ["Zn", 0.3679, 0.9368, 0.6554], ["O", 0.0297, 0.7857, 0.7063], ["O", 0.2433, 0.8103, 0.6095], ["Nd", 0.3664, 0.9552, 0.4789], ["O", 0.362, 0.6525, 0.7969], ["Nd", 0.0325, 0.8434, 0.409], ["Zn", 0.1876, 0.4327, 0.2992], ["Zn", 0.2498, 0.166, 0.4912], ["O", 0.7813, 0.5589, 0.2877], ["O", 0.0685, 0.9614, 0.594], ["N", 0.5167, 0.914, 0.8659], ["Zn", 0.0921, 0.0968, 0.2959], ["Zn", 0.6465, 0.7351, 0.4336], ["Nd", 0.3532, 0.6116, 0.8777], ["Nd", 0.2697, 0.6058, 0.404], ["O", 0.4304, 0.7743, 0.3456], ["Nd", 0.5085, 0.5777, 0.7618], ["Nd", 0.8114, 0.7765, 0.8593], ["Nd", 0.1204, 0.1925, 0.3971], ["Nd", 0.7288, 0.0759, 0.5039], ["O", 0.9788, 0.9791, 0.3594], ["Nd", 0.8702, 0.6053, 0.7603], ["O", 0.2081, 0.965, 0.7805], ["O", 0.5712, 0.1294, 0.4489], ["Zn", 0.7446, 0.5835, 0.516], ["Zn", 0.1969, 0.6792, 0.556], ["O", 0.3433, 0.4033, 0.8892], ["O", 0.2443, 0.7045, 0.4856], ["O", 0.6572, 0.2771, 0.8858], ["H", 0.5361, 0.9375, 0.2081], ["H", 0.428, 0.2659, 0.2566], ["H", 0.1231, 0.4626, 0.2136], ["H", 0.1617, 0.3452, 0.2106], ["H", 0.6719, 0.2694, 0.9204], ["H", 0.0365, 0.8408, 0.9222], ["H", 0.5422, 0.8984, 0.9006], ["H", 0.8652, 0.0493, 0.8899]]}, "definitions": "The barrier for holes is the channel's valence edge less the insulator's, and that for electrons is the insulator's conduction edge less the channel's. By our own rule, the glass's valence edge passes over one filled level for every 20 anions, which in oxides usually puts it 0.2 to 0.7 eV under the highest, and with nitrogen can put it further. Its conduction edge passes over up to as many empty levels that are spread over fewer than ten atoms.", "run_times": ["r²SCAN and HSE06 on the channel in our DFT code, 2 runs (3 to 12 atoms): 24 to 45 s each on 16 vCPUs (AMD EPYC, Intel Xeon).", "melt, quench and vibrations of the glass with PET-MAD, 6 runs (111 atoms): 987 to 1,291 s each on 4 vCPUs (Intel Xeon).", "r²SCAN relaxation of the glass in our DFT code, with no result: 482 s on 16 vCPUs (AMD EPYC).", "r²SCAN relaxation of the glass in our DFT code, 5 runs (111 atoms): 195 to 603 s each on 16 vCPUs (AMD EPYC).", "levels of the glass in our DFT code, once with HSE06 and twice with dielectric-dependent PBE0, 5 runs (111 atoms): 433 to 662 s each on 16 vCPUs (AMD EPYC, Intel Xeon).", "melt and quench of the film with PET-MAD, 16 runs (144 atoms): 1,011 to 2,957 s each on 4 vCPUs (AMD EPYC, Intel Xeon).", "relaxation of the sheet on the film with PET-MAD and D3, 16 runs (180 atoms): 258 to 596 s each on 4 vCPUs (AMD EPYC, Intel Xeon).", "r²SCAN+rVV10 relaxation of the stack in our DFT code, 16 runs (180 atoms): 125 to 251 s each on 16 vCPUs (AMD EPYC)."]}